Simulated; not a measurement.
{"material": "TiIr₃ on 6H-SiC(000-1)", "family": "contacts to silicon carbide", "design": {"semiconductor": "6H-SiC", "face": "(000-1)", "contact": "TiIr3"}, "name": "TiIr₃ on 6H-SiC(000-1)", "semiconductor": "6H-SiC", "semiconductor_face": "(000-1)", "contact": "TiIr3", "contact_structure": "relaxed from COD 1523588", "contact_space_group": "Pm-3m", "spin": "none, so any magnetic order is left out", "terminating_element": null, "segregated_element": null, "method": "Periodic cells of alternating semiconductor and contact, each with two interfaces and its own orientation of the contact, which takes the strain. The learned potential PET-MAD chose each cell's endings and arrangement. Our DFT code then relaxed all but the semiconductor's middle in r²SCAN (PAW, 480 eV). A barrier joins r²SCAN's Fermi level to the bulk's HSE06 band edges through the electrostatic potential in that middle, with spin–orbit coupling in the valence edge. It is the named face's, and the interface energy is the mean of that face's and the opposite one's. The interface energy is against the bulk semiconductor and the strained contact, whose strain energy is the learned potential's, at the chemical potentials given, which are in the middle of any range that is left free, and against the pure element for any added atoms. That with no reservoir has each cell at the potentials that favour it least, of those that the two crystals allow. A relaxation has settled once its forces are under 0.12 eV/Å and the next step promises under 0.03 eV, or once they are under 0.35 eV/Å and two steps have gained under 0.03 eV.", "check_against_measurements": {"summary": "This method failed its comparison with measurements on such contacts. Against 8 published barriers of cleanly laid or reacted contacts on bare 6H-SiC, it was 0.39 eV off (root mean square), and 0.18 eV too high on average. Seven more, on oxygen-covered 3C-SiC, were 0.71 eV too low. Over all 15, the difference between two contacts was 0.51 eV off, which is worse than the 0.41 eV of predicting none, and had the right sign in only 12 of 23 pairs that differ by 0.2 eV or more. Most compounds, and interface energies, are unchecked. The calculated gaps are 0.11 to 0.14 eV under the measured ones in Hara's thesis (Kyoto University). So these values are this method's, and aren't known to be a real contact's.", "properties": {}}, "notes": ["on this polar face the barrier is rough, as the potential's slope in the semiconductor's middle is followed in a straight line to the face", "every interface is clean and at 0 K; the search lets the outer 3 to 4 Å of each crystal mix, which for a reactive metal can take up most or all of the contact, as that may be only 11 Å thick", "the search is short and can miss the lowest arrangement, and the barriers have no image lowering or band bending", "the k-mesh is shifted to leave out the zone's centre, so states at a band's very edge aren't sampled; a negative barrier means that the Fermi level lies in the band, and its size is rough", "VASP supplied the band edges' small steps from the k-mesh to the true extrema, and the spin–orbit shift", "the search could add or remove outer atoms, so the element that meets the contact needn't be the one that usually ends this face"], "electron_barrier_eV": 1.43, "hole_barrier_eV": 1.48, "hse06_band_gap_eV": 2.91, "interface_energy_J_per_m2": 1.12, "interface_energy_with_no_reservoir_J_per_m2": 1.57, "values_are": "means over the cells", "cells_without_a_result": 0, "barrier_standard_error_eV": 0.99, "barrier_standard_error_is": "from these cells' scatter", "chemical_potentials_against_the_elements_eV": {"Si": -0.36, "C": -0.36, "Ti": -1.57, "Ir": -0.52}, "cells": [{"contact_face": "(100)", "contact_strains_percent": [1.7, -2.1], "area_angstrom2": 73.8, "formula": "C71Ir60Si81Ti20", "electron_barrier_eV": 0.43, "hole_barrier_eV": 2.47, "interface_energy_J_per_m2": 1.18, "rough_electron_barrier_at_the_opposite_face_eV": 1.56, "k_mesh": [6, 2, 1], "largest_force_eV_per_angstrom": 0.073, "relaxation_settled": true, "thickest_mixed_layer_angstrom": 0.0, "contact_atoms": 80, "contact_atoms_over_3.6_angstrom_from_the_semiconductors": 51, "structure_from_the_learned_potential": {"lattice_angstrom": [[4.615, 2.664, 0.0], [-9.23, 10.658, 0.0], [-1.358, -1.491, 37.339]], "species": ["Ir", "Ir", "Ir", "Ir", "Ir", "Ir", "Ir", "Ir", "Ir", "Ir", "Ti", "Ti", "Ti", "Ti", "Ti", "Ir", "Ir", "Ir", "Ir", "Ir", "Si", "Si", "Si", "Si", "Si", "Si", "Si", "Si", "Si", "C", "C", "C", "C", "C", "C", "C", "C", "Si", "Si", "Si", "Si", "Si", "Si", "Si", "Si", "Si", "C", "C", "C", "C", "C", "C", "C", "C", "C", "Si", "Si", "Si", "Si", "Si", "Si", "Si", "Si", "Si", "C", "C", "C", "C", "C", "C", "C", "C", "C", "Si", "Si", "Si", "Si", "Si", "Si", "Si", "Si", "Si", "C", "C", "C", "C", "C", "C", "C", "C", "C", "Si", "Si", "Si", "Si", "Si", "Si", "Si", "Si", "Si", "C", "C", "C", "C", "C", "C", "C", "C", "C", "Si", "Si", "Si", "Si", "Si", "Si", "Si", "Si", "Si", "C", "C", "C", "C", "C", "C", "C", "C", "C", "Si", "Si", "Si", "Si", "Si", "Si", "Si", "Si", "Si", "C", "C", "C", "C", "C", "C", "C", "C", "C", "Si", "Si", "Si", "Si", "Si", "Si", "Si", "Si", "Si", "C", "C", "C", "C", "C", "C", "C", "C", "C", "Si", "Si", "Si", "Si", "Si", "Si", "Si", "Si", "Si", "Ir", "Ir", "Ir", "Ir", "Ir", "Ir", "Ir", "Ir", "Ir", "Ir", "Ir", "Ir", "Ir", "Ir", "Ti", "Ti", "Ti", "Ti", "Ti", "Ir", "Ir", "Ir", "Ir", "Ir", "Ir", "Ir", "Ir", "Ir", "Ir", "Ir", "Ti", "Ti", "Ti", "Ti", "Ti", "Ir", "Ir", "Ir", "Ir", "Ir", "Ir", "Ir", "Ir", "Ir", "Ir", "Ir", "Ir", "Ir", "Ir", "Ir", "Ti", "Ti", "Ti", "Ti", "Ti", "Ir", "Ir", "Ir", "Ir", "Ir"], "cartesian_positions_angstrom": [[-1.541, 9.241, -14.489], [2.615, 2.039, -14.493], [-3.878, 7.911, -14.488], [0.298, 0.68, -14.493], [-7.522, 8.963, -14.459], [-5.228, 10.319, -14.46], [1.197, 4.476, -14.412], [-0.142, 6.793, -14.409], [-1.136, 3.095, -14.414], [-2.503, 5.466, -14.41], [-0.74, 4.899, -12.665], [-7.128, 10.927, -12.685], [-3.33, 9.68, -12.685], [3.138, 3.801, -12.639], [-4.368, 6.145, -12.634], [-2.008, 7.362, -12.588], [0.753, 2.578, -12.589], [-5.691, 8.482, -12.516], [-4.736, 12.151, -12.518], [1.535, 6.218, -12.116], [1.33, 4.174, -10.739], [-0.335, 7.058, -10.738], [-6.177, 7.165, -10.448], [-6.115, 12.385, -10.448], [-3.023, 7.109, -10.437], [0.028, 1.823, -10.439], [-4.8, 9.692, -10.362], [-7.851, 9.649, -10.362], [-1.911, 4.227, -10.066], [3.012, 3.561, -9.903], [-4.64, 6.159, -9.902], [-3.137, 8.899, -9.816], [-7.71, 11.488, -9.815], [-0.126, 3.558, -9.7], [-1.597, 6.108, -9.7], [-6.281, 8.849, -9.627], [-4.709, 11.454, -9.628], [3.065, 3.568, -7.946], [-4.609, 6.202, -7.945], [-3.1, 8.894, -7.897], [-7.694, 11.522, -7.897], [-2.986, 3.606, -7.908], [0.019, 3.571, -7.856], [-1.514, 6.227, -7.856], [-6.199, 8.866, -7.79], [-4.653, 11.516, -7.79], [-1.537, 8.013, -7.287], [1.555, 2.659, -7.287], [-4.621, 7.973, -7.272], [4.593, 2.671, -7.273], [0.053, 5.361, -7.272], [-3.069, 5.36, -7.239], [-1.51, 2.658, -7.239], [-3.109, 10.635, -7.191], [-6.191, 10.644, -7.191], [-6.169, 10.656, -5.322], [-4.61, 7.981, -5.362], [-3.087, 10.646, -5.322], [-3.074, 5.336, -5.352], [-1.533, 8.001, -5.37], [-1.532, 2.664, -5.352], [0.024, 5.343, -5.362], [-0.009, 0.012, -5.362], [1.546, 2.666, -5.37], [1.527, 0.894, -4.716], [-6.151, 8.872, -4.713], [-4.623, 11.554, -4.713], [-4.615, 6.215, -4.719], [-3.077, 8.869, -4.716], [1.551, 6.225, -4.716], [-1.528, 6.222, -4.732], [3.074, 3.554, -4.719], [0.009, 3.559, -4.732], [1.538, 0.888, -2.831], [-6.153, 8.882, -2.831], [-4.615, 11.546, -2.831], [-4.615, 6.217, -2.831], [-3.077, 8.882, -2.831], [1.538, 6.217, -2.831], [-1.538, 6.217, -2.831], [3.077, 3.553, -2.831], [0.0, 3.553, -2.831], [0.0, 1.776, -2.204], [-7.692, 9.77, -2.204], [-6.153, 12.434, -2.204], [-1.538, 9.77, -2.204], [-4.615, 9.77, -2.204], [0.0, 7.105, -2.204], [-3.077, 7.105, -2.204], [1.538, 4.441, -2.204], [-1.538, 4.441, -2.204], [0.0, 1.776, -0.317], [-7.692, 9.77, -0.317], [-6.153, 12.434, -0.317], [-1.538, 9.77, -0.317], [-4.615, 9.77, -0.317], [0.0, 7.105, -0.317], [-3.077, 7.105, -0.317], [1.538, 4.441, -0.317], [-1.538, 4.441, -0.317], [-6.153, 10.658, 0.307], [-4.615, 7.993, 0.307], [-3.077, 10.658, 0.307], [-3.077, 5.329, 0.307], [-1.538, 7.993, 0.307], [-1.538, 2.664, 0.307], [0.0, 5.329, 0.307], [0.0, 0.0, 0.307], [1.538, 2.664, 0.307], [-6.153, 10.658, 2.2], [-4.615, 7.993, 2.2], [-3.077, 10.658, 2.2], [-3.077, 5.329, 2.2], [-1.538, 7.993, 2.2], [-1.538, 2.664, 2.2], [0.0, 5.329, 2.2], [0.0, 0.0, 2.2], [1.538, 2.664, 2.2], [0.0, 1.776, 2.831], [-7.692, 9.77, 2.831], [-6.153, 12.434, 2.831], [-1.538, 9.77, 2.831], [-4.615, 9.77, 2.831], [0.0, 7.105, 2.831], [-3.077, 7.105, 2.831], [1.538, 4.441, 2.831], [-1.538, 4.441, 2.831], [0.004, 1.767, 4.705], [-7.695, 9.766, 4.722], [-6.146, 12.433, 4.734], [-1.543, 9.775, 4.705], [-4.61, 9.774, 4.734], [-0.01, 7.112, 4.697], [-3.074, 7.094, 4.703], [1.532, 4.446, 4.703], [-1.536, 4.426, 4.697], [1.542, 0.879, 5.351], [-6.157, 8.885, 5.351], [-4.604, 11.55, 5.423], [-4.626, 6.229, 5.331], [-3.064, 8.861, 5.35], [1.523, 6.234, 5.324], [-1.53, 6.192, 5.324], [3.067, 3.57, 5.349], [0.007, 3.534, 5.332], [-3.116, 3.6, 7.189], [-1.514, 6.156, 7.19], [0.011, 3.518, 7.201], [-4.636, 6.239, 7.2], [-6.158, 8.884, 7.228], [-7.689, 11.537, 7.227], [3.041, 3.605, 7.226], [-3.046, 8.82, 7.228], [-4.6, 11.551, 7.358], [-3.11, 5.402, 7.834], [-1.591, 2.772, 7.842], [0.048, 5.258, 7.834], [-1.468, 7.891, 7.843], [1.563, 2.629, 7.867], [-4.631, 8.027, 7.868], [-0.039, 0.095, 7.9], [-3.012, 10.573, 7.901], [-6.162, 10.649, 7.913], [-1.852, 3.267, 9.67], [-1.167, 7.414, 9.672], [-0.33, 0.648, 9.705], [-2.682, 10.04, 9.709], [-3.31, 5.793, 9.681], [0.287, 4.886, 9.683], [-4.759, 8.291, 9.744], [1.73, 2.385, 9.743], [-6.158, 10.65, 9.807], [0.783, 6.674, 11.095], [-1.519, 5.33, 11.1], [-2.929, 7.779, 11.124], [2.196, 4.229, 11.128], [-0.108, 2.885, 11.126], [-5.244, 6.453, 11.13], [-5.675, 12.49, 11.294], [-4.326, 10.151, 11.303], [-6.604, 8.838, 11.329], [-7.952, 11.171, 11.332], [-3.386, 5.904, 13.116], [0.345, 4.772, 13.116], [-0.622, 1.108, 13.175], [-2.427, 9.564, 13.178], [-1.994, 3.493, 13.198], [-1.049, 7.182, 13.196], [-3.833, 11.997, 13.249], [1.73, 2.373, 13.257], [-4.772, 8.306, 13.263], [-6.134, 10.669, 13.276], [-2.897, 7.721, 15.109], [0.786, 6.67, 15.067], [-5.678, 12.553, 15.152], [-6.595, 8.787, 15.157], [-0.144, 2.955, 15.106], [-4.277, 10.124, 15.158], [-5.204, 6.388, 15.106], [2.161, 4.285, 15.108], [-7.996, 11.213, 15.152], [-1.521, 5.338, 15.068], [-4.744, 8.249, 17.053], [-1.06, 7.202, 17.057], [1.699, 2.422, 17.065], [-3.837, 12.01, 17.073], [-1.991, 3.473, 17.042], [-2.426, 9.567, 17.066], [-3.357, 5.848, 17.045], [-0.617, 1.105, 17.066], [-6.144, 10.677, 17.065], [0.31, 4.821, 17.048], [-2.902, 7.719, 19.009], [0.786, 6.669, 19.0], [-5.68, 12.549, 19.003], [-6.594, 8.8, 18.978], [-0.148, 2.952, 18.999], [-4.288, 10.134, 18.978], [-5.199, 6.389, 19.004], [2.162, 4.282, 19.003], [-7.994, 11.211, 19.009], [-1.526, 5.333, 18.996], [-4.76, 8.294, 20.874], [-1.068, 7.179, 20.876], [1.68, 2.42, 20.875], [-3.812, 11.982, 20.868], [-1.978, 3.482, 20.925], [-2.441, 9.603, 20.91], [-3.366, 5.84, 20.977], [-0.627, 1.096, 20.972], [-6.131, 10.668, 20.91], [0.324, 4.813, 20.948]]}, "structure_relaxed_in_r2scan": {"lattice_angstrom": [[4.615, 2.664, 0.0], [-9.23, 10.658, 0.0], [-1.32, -1.473, 37.326]], "species": ["Ir", "Ir", "Ir", "Ir", "Ir", "Ir", "Ir", "Ir", "Ir", "Ir", "Ti", "Ti", "Ti", "Ti", "Ti", "Ir", "Ir", "Ir", "Ir", "Ir", "Si", "Si", "Si", "Si", "Si", "Si", "Si", "Si", "Si", "C", "C", "C", "C", "C", "C", "C", "C", "Si", "Si", "Si", "Si", "Si", "Si", "Si", "Si", "Si", "C", "C", "C", "C", "C", "C", "C", "C", "C", "Si", "Si", "Si", "Si", "Si", "Si", "Si", "Si", "Si", "C", "C", "C", "C", "C", "C", "C", "C", "C", "Si", "Si", "Si", "Si", "Si", "Si", "Si", "Si", "Si", "C", "C", "C", "C", "C", "C", "C", "C", "C", "Si", "Si", "Si", "Si", "Si", "Si", "Si", "Si", "Si", "C", "C", "C", "C", "C", "C", "C", "C", "C", "Si", "Si", "Si", "Si", "Si", "Si", "Si", "Si", "Si", "C", "C", "C", "C", "C", "C", "C", "C", "C", "Si", "Si", "Si", "Si", "Si", "Si", "Si", "Si", "Si", "C", "C", "C", "C", "C", "C", "C", "C", "C", "Si", "Si", "Si", "Si", "Si", "Si", "Si", "Si", "Si", "C", "C", "C", "C", "C", "C", "C", "C", "C", "Si", "Si", "Si", "Si", "Si", "Si", "Si", "Si", "Si", "Ir", "Ir", "Ir", "Ir", "Ir", "Ir", "Ir", "Ir", "Ir", "Ir", "Ir", "Ir", "Ir", "Ir", "Ti", "Ti", "Ti", "Ti", "Ti", "Ir", "Ir", "Ir", "Ir", "Ir", "Ir", "Ir", "Ir", "Ir", "Ir", "Ir", "Ti", "Ti", "Ti", "Ti", "Ti", "Ir", "Ir", "Ir", "Ir", "Ir", "Ir", "Ir", "Ir", "Ir", "Ir", "Ir", "Ir", "Ir", "Ir", "Ir", "Ti", "Ti", "Ti", "Ti", "Ti", "Ir", "Ir", "Ir", "Ir", "Ir"], "cartesian_positions_angstrom": [[-1.579, 9.219, -14.471], [2.58, 2.014, -14.472], [-3.903, 7.888, -14.459], [0.261, 0.67, -14.465], [-7.575, 8.956, -14.464], [-5.262, 10.278, -14.466], [1.161, 4.442, -14.421], [-0.186, 6.782, -14.415], [-1.181, 3.077, -14.377], [-2.538, 5.434, -14.38], [-0.748, 4.895, -12.665], [-7.175, 10.919, -12.665], [-3.362, 9.641, -12.662], [3.123, 3.768, -12.612], [-4.404, 6.147, -12.61], [-2.028, 7.339, -12.591], [0.727, 2.568, -12.593], [-5.748, 8.451, -12.531], [-4.784, 12.113, -12.53], [1.531, 6.215, -12.122], [1.31, 4.16, -10.763], [-0.357, 7.048, -10.761], [-6.172, 7.179, -10.449], [-6.1, 12.383, -10.449], [-3.018, 7.107, -10.44], [0.03, 1.828, -10.441], [-4.785, 9.703, -10.359], [-7.836, 9.658, -10.359], [-1.922, 4.22, -10.072], [3.009, 3.565, -9.911], [-4.639, 6.154, -9.91], [-3.128, 8.895, -9.808], [-7.707, 11.498, -9.808], [-0.134, 3.56, -9.691], [-1.6, 6.098, -9.69], [-6.269, 8.865, -9.626], [-4.689, 11.457, -9.625], [3.073, 3.574, -7.951], [-4.599, 6.205, -7.951], [-3.088, 8.901, -7.898], [-7.682, 11.528, -7.898], [-2.978, 3.61, -7.893], [0.022, 3.576, -7.854], [-1.508, 6.225, -7.853], [-6.189, 8.878, -7.796], [-4.637, 11.518, -7.796], [-1.527, 8.014, -7.28], [1.561, 2.665, -7.28], [-4.613, 7.98, -7.27], [4.603, 2.674, -7.27], [0.06, 5.365, -7.26], [-3.063, 5.364, -7.227], [-1.501, 2.66, -7.227], [-3.094, 10.641, -7.184], [-6.177, 10.652, -7.184], [-6.166, 10.659, -5.324], [-4.608, 7.983, -5.364], [-3.082, 10.647, -5.324], [-3.072, 5.34, -5.351], [-1.529, 8.003, -5.371], [-1.527, 2.663, -5.351], [0.029, 5.346, -5.361], [-0.006, 0.012, -5.364], [1.551, 2.669, -5.371], [1.53, 0.897, -4.711], [-6.149, 8.876, -4.708], [-4.619, 11.553, -4.708], [-4.613, 6.218, -4.712], [-3.074, 8.871, -4.711], [1.555, 6.228, -4.71], [-1.525, 6.224, -4.724], [3.078, 3.555, -4.712], [0.012, 3.561, -4.724], [1.538, 0.888, -2.831], [-6.153, 8.882, -2.831], [-4.615, 11.546, -2.831], [-4.615, 6.217, -2.831], [-3.077, 8.882, -2.831], [1.538, 6.217, -2.831], [-1.538, 6.217, -2.831], [3.077, 3.553, -2.831], [0.0, 3.553, -2.831], [0.0, 1.776, -2.204], [-7.692, 9.77, -2.204], [-6.153, 12.434, -2.204], [-1.538, 9.77, -2.204], [-4.615, 9.77, -2.204], [0.0, 7.105, -2.204], [-3.077, 7.105, -2.204], [1.538, 4.441, -2.204], [-1.538, 4.441, -2.204], [0.0, 1.776, -0.317], [-7.692, 9.77, -0.317], [-6.153, 12.434, -0.317], [-1.538, 9.77, -0.317], [-4.615, 9.77, -0.317], [0.0, 7.105, -0.317], [-3.077, 7.105, -0.317], [1.538, 4.441, -0.317], [-1.538, 4.441, -0.317], [-6.153, 10.658, 0.307], [-4.615, 7.993, 0.307], [-3.077, 10.658, 0.307], [-3.077, 5.329, 0.307], [-1.538, 7.993, 0.307], [-1.538, 2.664, 0.307], [0.0, 5.329, 0.307], [0.0, 0.0, 0.307], [1.538, 2.664, 0.307], [-6.153, 10.658, 2.2], [-4.615, 7.993, 2.2], [-3.077, 10.658, 2.2], [-3.077, 5.329, 2.2], [-1.538, 7.993, 2.2], [-1.538, 2.664, 2.2], [0.0, 5.329, 2.2], [0.0, 0.0, 2.2], [1.538, 2.664, 2.2], [0.0, 1.776, 2.831], [-7.692, 9.77, 2.831], [-6.153, 12.434, 2.831], [-1.538, 9.77, 2.831], [-4.615, 9.77, 2.831], [0.0, 7.105, 2.831], [-3.077, 7.105, 2.831], [1.538, 4.441, 2.831], [-1.538, 4.441, 2.831], [0.003, 1.768, 4.71], [-7.692, 9.769, 4.726], [-6.147, 12.436, 4.738], [-1.544, 9.776, 4.71], [-4.611, 9.773, 4.738], [-0.011, 7.113, 4.7], [-3.076, 7.093, 4.706], [1.528, 4.447, 4.706], [-1.537, 4.427, 4.7], [1.542, 0.882, 5.35], [-6.157, 8.887, 5.35], [-4.603, 11.552, 5.416], [-4.629, 6.231, 5.329], [-3.065, 8.857, 5.346], [1.52, 6.236, 5.319], [-1.531, 6.191, 5.319], [3.062, 3.574, 5.346], [0.005, 3.533, 5.329], [-3.117, 3.603, 7.189], [-1.515, 6.155, 7.189], [0.01, 3.519, 7.204], [-4.639, 6.241, 7.205], [-6.155, 8.884, 7.233], [-7.689, 11.542, 7.233], [3.035, 3.608, 7.229], [-3.049, 8.816, 7.229], [-4.609, 11.549, 7.357], [-3.113, 5.407, 7.829], [-1.595, 2.781, 7.84], [0.051, 5.257, 7.829], [-1.466, 7.884, 7.84], [1.561, 2.63, 7.873], [-4.634, 8.029, 7.874], [-0.042, 0.098, 7.887], [-3.013, 10.57, 7.887], [-6.17, 10.646, 7.918], [-1.84, 3.249, 9.683], [-1.184, 7.439, 9.682], [-0.31, 0.606, 9.703], [-2.708, 10.085, 9.704], [-3.302, 5.774, 9.688], [0.277, 4.914, 9.687], [-4.75, 8.277, 9.763], [1.718, 2.405, 9.762], [-6.161, 10.651, 9.821], [0.791, 6.675, 11.097], [-1.514, 5.34, 11.089], [-2.926, 7.778, 11.131], [2.199, 4.234, 11.129], [-0.106, 2.898, 11.13], [-5.236, 6.451, 11.13], [-5.68, 12.496, 11.288], [-4.325, 10.146, 11.29], [-6.598, 8.835, 11.317], [-7.952, 11.184, 11.315], [-3.385, 5.905, 13.132], [0.344, 4.772, 13.131], [-0.62, 1.107, 13.184], [-2.426, 9.567, 13.187], [-1.994, 3.493, 13.248], [-1.047, 7.184, 13.247], [-3.83, 12.0, 13.266], [1.733, 2.372, 13.28], [-4.77, 8.306, 13.283], [-6.132, 10.669, 13.271], [-2.897, 7.722, 15.123], [0.785, 6.669, 15.084], [-5.679, 12.55, 15.149], [-6.594, 8.788, 15.148], [-0.145, 2.953, 15.117], [-4.278, 10.122, 15.152], [-5.205, 6.389, 15.121], [2.162, 4.286, 15.121], [-7.994, 11.215, 15.151], [-1.522, 5.337, 15.082], [-4.744, 8.26, 17.071], [-1.06, 7.2, 17.076], [1.702, 2.421, 17.082], [-3.829, 12.003, 17.084], [-1.981, 3.473, 17.067], [-2.426, 9.574, 17.063], [-3.353, 5.846, 17.048], [-0.615, 1.106, 17.064], [-6.139, 10.673, 17.07], [0.314, 4.822, 17.048], [-2.899, 7.719, 19.006], [0.786, 6.67, 19.0], [-5.676, 12.544, 19.001], [-6.593, 8.802, 18.99], [-0.146, 2.948, 19.012], [-4.284, 10.134, 18.991], [-5.201, 6.395, 19.005], [2.165, 4.28, 19.006], [-7.992, 11.212, 19.006], [-1.524, 5.332, 19.008], [-4.751, 8.286, 20.89], [-1.063, 7.19, 20.89], [1.696, 2.412, 20.888], [-3.814, 11.991, 20.889], [-1.985, 3.475, 20.941], [-2.438, 9.607, 20.914], [-3.369, 5.856, 20.956], [-0.613, 1.081, 20.955], [-6.127, 10.669, 20.912], [0.325, 4.81, 20.943]]}}, {"contact_face": "(111)", "contact_strains_percent": [-2.1, -2.1], "area_angstrom2": 24.6, "formula": "C24Ir17Si27Ti6", "electron_barrier_eV": 2.42, "hole_barrier_eV": 0.49, "interface_energy_J_per_m2": 1.06, "rough_electron_barrier_at_the_opposite_face_eV": 1.18, "k_mesh": [6, 6, 1], "largest_force_eV_per_angstrom": 0.115, "relaxation_settled": true, "thickest_mixed_layer_angstrom": 0.2, "contact_atoms": 23, "contact_atoms_over_3.6_angstrom_from_the_semiconductors": 13, "structure_from_the_learned_potential": {"lattice_angstrom": [[4.615, 2.664, 0.0], [-4.615, 2.664, 0.0], [1.561, -1.164, 35.377]], "species": ["Ti", "Ir", "Ir", "Ir", "Si", "Ir", "Ir", "Ti", "Si", "Si", "Si", "C", "C", "C", "Si", "Si", "Si", "C", "C", "C", "Si", "Si", "Si", "C", "C", "C", "Si", "Si", "Si", "C", "C", "C", "Si", "Si", "Si", "C", "C", "C", "Si", "Si", "Si", "C", "C", "C", "Si", "Si", "Si", "C", "C", "C", "Si", "Si", "Si", "C", "C", "C", "Si", "Si", "Ir", "Ir", "Ir", "Ti", "Ir", "Ir", "Ir", "Ti", "Ti", "Ir", "Ir", "Ir", "Ti", "Ir", "Ir", "Ir"], "cartesian_positions_angstrom": [[1.553, 1.183, -15.066], [3.822, 2.517, -14.971], [-0.79, 2.494, -14.957], [1.523, 3.838, -14.841], [-3.911, 2.329, -12.824], [0.656, 2.171, -12.727], [-1.474, 3.828, -12.723], [-1.662, 1.06, -12.664], [-1.559, 4.363, -10.425], [0.074, 1.819, -10.425], [-3.123, 1.807, -10.381], [-1.53, 0.887, -9.899], [0.0, 3.559, -9.712], [-3.084, 3.546, -9.696], [-1.537, 0.892, -7.925], [0.001, 3.556, -7.851], [-3.079, 3.553, -7.843], [1.551, 2.674, -7.251], [-1.537, 2.653, -7.25], [4.602, 2.672, -7.248], [-1.537, 2.658, -5.354], [-0.007, 0.004, -5.352], [1.547, 2.671, -5.354], [1.538, 0.889, -4.725], [-1.538, 0.89, -4.711], [0.001, 3.553, -4.724], [1.538, 0.888, -2.831], [-1.538, 0.888, -2.831], [0.0, 3.553, -2.831], [0.0, 1.776, -2.204], [1.538, 4.441, -2.204], [-1.538, 4.441, -2.204], [0.0, 1.776, -0.317], [1.538, 4.441, -0.317], [-1.538, 4.441, -0.317], [-1.538, 2.664, 0.307], [0.0, 0.0, 0.307], [1.538, 2.664, 0.307], [-1.538, 2.664, 2.2], [0.0, 0.0, 2.2], [1.538, 2.664, 2.2], [0.0, 1.776, 2.831], [1.538, 4.441, 2.831], [-1.538, 4.441, 2.831], [0.001, 1.775, 4.724], [1.538, 4.437, 4.724], [-1.54, 4.439, 4.724], [1.538, 0.881, 5.345], [-1.535, 0.888, 5.346], [-0.004, 3.552, 5.347], [1.54, 0.944, 7.254], [0.05, 3.519, 7.255], [3.022, 3.52, 7.255], [1.537, 2.66, 7.859], [0.0, -0.002, 7.836], [-1.538, 2.661, 7.836], [0.003, 0.005, 9.662], [-1.54, 2.667, 9.665], [-0.763, 1.333, 11.404], [-0.762, 4.006, 11.406], [-3.081, 2.67, 11.41], [1.542, 2.67, 11.411], [3.068, 2.671, 13.64], [0.775, 3.99, 13.648], [0.776, 1.348, 13.648], [-1.539, 2.67, 13.766], [0.001, 0.011, 15.889], [0.003, 2.671, 15.941], [2.308, 1.346, 15.928], [-2.308, 1.332, 15.927], [1.528, 2.662, 18.189], [-3.076, 2.661, 18.143], [-0.769, 1.326, 18.177], [-0.77, 4.016, 18.175]]}, "structure_relaxed_in_r2scan": {"lattice_angstrom": [[4.615, 2.664, 0.0], [-4.615, 2.664, 0.0], [1.521, -1.143, 35.341]], "species": ["Ti", "Ir", "Ir", "Ir", "Si", "Ir", "Ir", "Ti", "Si", "Si", "Si", "C", "C", "C", "Si", "Si", "Si", "C", "C", "C", "Si", "Si", "Si", "C", "C", "C", "Si", "Si", "Si", "C", "C", "C", "Si", "Si", "Si", "C", "C", "C", "Si", "Si", "Si", "C", "C", "C", "Si", "Si", "Si", "C", "C", "C", "Si", "Si", "Si", "C", "C", "C", "Si", "Si", "Ir", "Ir", "Ir", "Ti", "Ir", "Ir", "Ir", "Ti", "Ti", "Ir", "Ir", "Ir", "Ti", "Ir", "Ir", "Ir"], "cartesian_positions_angstrom": [[1.582, 1.159, -15.049], [3.856, 2.481, -14.965], [-0.762, 2.474, -14.934], [1.559, 3.799, -14.829], [-3.895, 2.334, -12.828], [0.691, 2.188, -12.72], [-1.468, 3.802, -12.733], [-1.627, 1.043, -12.597], [-1.567, 4.365, -10.435], [0.058, 1.836, -10.429], [-3.136, 1.814, -10.37], [-1.541, 0.895, -9.912], [-0.012, 3.572, -9.712], [-3.1, 3.556, -9.707], [-1.546, 0.895, -7.916], [-0.009, 3.56, -7.85], [-3.09, 3.556, -7.848], [1.541, 2.676, -7.257], [-1.547, 2.658, -7.255], [4.594, 2.676, -7.251], [-1.542, 2.658, -5.352], [-0.013, 0.006, -5.35], [1.54, 2.67, -5.352], [1.534, 0.889, -4.732], [-1.544, 0.889, -4.718], [-0.004, 3.554, -4.731], [1.538, 0.888, -2.831], [-1.538, 0.888, -2.831], [0.0, 3.553, -2.831], [0.0, 1.776, -2.204], [1.538, 4.441, -2.204], [-1.538, 4.441, -2.204], [0.0, 1.776, -0.317], [1.538, 4.441, -0.317], [-1.538, 4.441, -0.317], [-1.538, 2.664, 0.307], [0.0, 0.0, 0.307], [1.538, 2.664, 0.307], [-1.538, 2.664, 2.2], [0.0, 0.0, 2.2], [1.538, 2.664, 2.2], [0.0, 1.776, 2.831], [1.538, 4.441, 2.831], [-1.538, 4.441, 2.831], [0.001, 1.776, 4.725], [1.537, 4.439, 4.725], [-1.54, 4.442, 4.725], [1.539, 0.883, 5.347], [-1.535, 0.891, 5.348], [-0.005, 3.554, 5.348], [1.541, 0.94, 7.245], [0.045, 3.521, 7.246], [3.026, 3.525, 7.246], [1.537, 2.661, 7.861], [-0.0, -0.002, 7.823], [-1.54, 2.662, 7.842], [0.011, 0.001, 9.631], [-1.541, 2.662, 9.661], [-0.766, 1.319, 11.392], [-0.764, 4.008, 11.389], [-3.088, 2.663, 11.404], [1.533, 2.663, 11.381], [3.063, 2.665, 13.649], [0.776, 3.987, 13.657], [0.773, 1.348, 13.654], [-1.538, 2.665, 13.704], [-0.0, 0.001, 15.893], [0.004, 2.666, 15.914], [2.31, 1.332, 15.903], [-2.303, 1.33, 15.896], [1.539, 2.653, 18.154], [-3.07, 2.652, 18.131], [-0.77, 1.333, 18.161], [-0.771, 4.005, 18.162]]}}], "notes_on_the_results": {"notes": ["the search could add or remove atoms at the chemical potentials given, as if from a reservoir, and the interface energy includes what that gained; had the two crystals been their only source, with pure elements left over, the same cells would give 1.57 J/m², or less if those elements reacted in turn"]}, "run_times": ["structure search with the learned potential PET-MAD, 3 runs (74 to 232 atoms): 465 to 1,867 s each on 16 vCPUs (AMD EPYC).", "r²SCAN relaxation in our DFT code, 2 runs (74 to 232 atoms): 96 to 627 s each on 16 vCPUs (AMD EPYC, Intel Xeon).", "r²SCAN single point in our DFT code (232 atoms): 2,217 s on 16 vCPUs (Intel Xeon).", "r²SCAN single point in our DFT code (74 atoms): 46 s on 16 vCPUs (AMD EPYC)."]}